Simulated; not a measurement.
{"property": "XPS core-level shifts at a defect", "host": "monoclinic ZrO₂", "formula": "ZrO2", "space_group": "P2_1/c", "defect": "an interstitial O", "symbol": "O_i(0)", "charge": 0, "series": ["Core-level shifts of the host's atoms around native defects in monoclinic ZrO₂"], "method": "Every value is calculated by DFT, and not measured, in the plane-wave PAW program VASP 6.6.1. The cell has 144 sites, on a lattice from r²SCAN in our DFT code, with one mean-value k-point, a cutoff of 410 eV and the PAW files O and Zr_sv. The start is the lowest state of this charge in an earlier search of many sites, shapes and spins, in r²SCAN and HSE06. Its relaxation is in the meta-GGA r²SCAN, as a closed shell. That state's bonds, charges and core levels are used to choose at most three atoms, within 5.5 Å of the defect. On that structure, r²SCAN, the screened hybrid HSE06 and the GGA PBEsol give each one's binding energy as the difference of two total energies (ΔSCF), without and with a whole core hole. Its electron leaves the cell, the valence electrons relax, and the atoms and the other core electrons are held. The hole has no spin, and there is no spin–orbit coupling. Such an energy holds a constant of the PAW file, so only its shift is given, from a reference in the same supercell. Our own code aligns each cell with the perfect one by its far atoms' core levels, and takes out the potential of a charged defect's images, as Kumagai and Oba's point charges (Phys. Rev. B 89, 195205) in the crystal's calculated static permittivity. Bader charges are from critic2, with the smooth valence density summed in the whole density's basins, so they can differ from all-electron ones. The warm-ups start from neutral atoms' density, which in a charged cell draws a harmless warning from VASP's mixer (BRMIX).", "definitions": "A positive shift is to a higher binding energy. It's that between two peaks of one sample, with one Fermi level, in the limit of few defects. A defect that moves the Fermi level also moves all the peaks together, which isn't counted. A charged defect's own potential is counted, with no screening by free carriers or by a nearby defect of the other sign. The initial-state part is from the Kohn–Sham core level in the ground state, and the screening part is the rest, which is negative where the electrons screen the hole better than at the reference. The final state is the one that an SCF with a closed shell reached, and there are no satellites, widths or intensities. Few atoms lie beside a dilute defect, so a shift doesn't show that its peak could be seen. A small v is a vacancy.", "lab_check": "This method missed its lab check, whose mark was a mean miss of 25%. On 36 shifts of a host's atom with one or two known bonds changed, r²SCAN's mean miss was 0.63 eV, or 56% of the measured shifts' mean size (59% in HSE06 and 52% in PBEsol). Of the 34 that were measured at 0.3 eV or more, it gave 33 the right sign and 1 almost no shift, but it gave the smaller shift of Si–H in silicon the wrong sign. All are lines of O, C, Si, Ge or As, so no metal's line was checked, and none was measured at a lone defect in a bulk crystal. They are of the same bond at a surface, at an interface or in a film, where its strain, screening and charge differ. Our shift was too large in 13 of the 14 where our defect was charged (mostly O–H), and too small in 15 of the 22 where it was neutral. On 6 shifts between two forms of a guest, mostly in heavily doped or implanted samples, r²SCAN's mean miss was 2.55 eV (89%), with every sign right. Most of that miss is from two shifts in SiO₂ between forms of opposite charge, which it made about 2.5 times too large.", "known_error": "In our tests in r²SCAN, a cell about twice as large moved 35 shifts at 16 charged defects by a mean 0.02 eV (1.5% of their mean size) and at most 0.08, and 12 shifts at 6 neutral ones by a mean 0.04 eV (6%) and at most 0.15, at a deep defect in silicon. A cutoff of 600 eV with harder PAW files for the light elements moved 20 shifts by a mean 0.01 eV (0.7%). Like atoms' core levels in the perfect cells differ by up to 0.04 eV, and mostly by under 0.01, so a shift of under 0.1 eV means little. Searching 61 defects again, with three times the random moves, found a lower state at 7 of their 183 stable charges (4%).", "lines": [{"line": "O 1s", "atom": "O1", "which": "part of the defect itself, on no site of O's own or sharing one", "neighbours_in_r²SCAN": "1 O at 1.48 Å and 3 Zr at 2.20 to 2.39 Å", "Bader_charge_in_r²SCAN_e": -0.7, "against": "the mean line of O's sites in the perfect crystal", "shift_eV": {"r²SCAN": 2.34, "HSE06": 2.46, "PBEsol": 2.25}, "agreement_between_methods": "The three methods agree on the sign. They span 0.21 eV, or 9% of their mean size.", "parts_in_r²SCAN_eV": {"initial_state": 2.29, "screening": 0.05}, "alignment_and_images_included_in_r²SCAN_eV": 0.06, "reference_sites_in_r²SCAN": [{"share": 0.5, "neighbours": "4 Zr at 2.15 to 2.27 Å", "Bader_charge_e": -1.36, "shift_from_the_mean_eV": 0.22}, {"share": 0.5, "neighbours": "3 Zr at 2.05 to 2.16 Å", "Bader_charge_e": -1.3, "shift_from_the_mean_eV": -0.22}]}, {"line": "Zr 3d", "atom": "Zr3", "which": "the Zr whose bonds the defect changes most, or one of several such, which is on or near a site of its own, 2.2 Å from the nearest part of the defect", "neighbours_in_r²SCAN": "8 O at 2.09 to 2.31 Å", "Bader_charge_in_r²SCAN_e": 2.65, "against": "the line of Zr in the perfect crystal", "shift_eV": {"r²SCAN": 0.24, "HSE06": 0.26, "PBEsol": 0.22}, "agreement_between_methods": "The three methods agree on the sign. They span 0.04 eV, or 17% of their mean size.", "parts_in_r²SCAN_eV": {"initial_state": 0.29, "screening": -0.05}, "alignment_and_images_included_in_r²SCAN_eV": 0.06, "reference_sites_in_r²SCAN": [{"neighbours": "7 O at 2.05 to 2.27 Å", "Bader_charge_e": 2.66}]}, {"line": "O 1s", "atom": "O2", "which": "of the O at and around the defect, the one with the largest initial-state shift, which is bonded to the defect's own O", "neighbours_in_r²SCAN": "1 O at 1.48 Å and 3 Zr at 2.17 to 2.30 Å", "Bader_charge_in_r²SCAN_e": -0.71, "against": "the line of O on the same kind of site in the perfect crystal", "shift_eV": {"r²SCAN": 2.69, "HSE06": 2.82, "PBEsol": 2.61}, "shift_from_the_mean_line_of_all_its_sites_eV": {"r²SCAN": 2.46, "HSE06": 2.57, "PBEsol": 2.39}, "agreement_between_methods": "The three methods agree on the sign. They span 0.21 eV, or 8% of their mean size.", "parts_in_r²SCAN_eV": {"initial_state": 2.57, "screening": 0.12}, "alignment_and_images_included_in_r²SCAN_eV": 0.06, "reference_sites_in_r²SCAN": [{"share": 0.5, "neighbours": "4 Zr at 2.15 to 2.27 Å", "Bader_charge_e": -1.36, "shift_from_the_mean_eV": 0.22}, {"is_this_atom's": true, "share": 0.5, "neighbours": "3 Zr at 2.05 to 2.16 Å", "Bader_charge_e": -1.3, "shift_from_the_mean_eV": -0.22}]}], "structure_in_r²SCAN": {"shape": "One O lies 0.76 Å from a 3-fold site of O, with 1 O at 1.48 Å and 3 Zr at 2.20 to 2.39 Å. The site of O that holds O and O is of kind 2 of 2, which has 3 Zr at 2.05 to 2.16 Å in the perfect crystal.", "largest_force_eV_per_Å": 0.03, "triplet_above_the_closed_shell_at_this_structure_and_k_point_eV": 3.79, "nearest_and_most_shifted_atoms": {"columns": "atom, x, y and z (Å from the defect's middle), Bader charge (e), and initial-state shift (eV; O 1s and Zr 3d) from its own site in the perfect crystal, or for one of the defect's own atoms from its reference", "rows": ["O1 0.000 0.000 0.000 -0.70 +2.29", "O2 0.675 -1.074 -0.765 -0.71 +2.57", "Zr3 2.112 0.600 -0.128 +2.65 +0.29", "Zr4 -0.870 -2.101 0.354 +2.66 +0.19", "Zr5 -0.399 0.136 -2.356 +2.66 +0.24", "O6 0.997 2.233 0.536 -1.29 -0.09", "O7 -1.935 -0.987 -1.354 -1.35 +0.06", "O8 -1.526 1.761 -1.159 -1.35 -0.06", "O9 -0.086 -1.435 2.235 -1.30 +0.00", "O10 1.312 1.224 -2.012 -1.30 +0.10", "O11 -2.430 -0.926 1.290 -1.35 -0.02", "O12 -1.898 1.624 1.486 -1.36 +0.02", "Zr13 -3.043 0.578 -0.145 +2.66 +0.04", "O14 2.732 -0.916 1.247 -1.36 +0.05", "Zr15 -1.247 0.129 2.902 +2.66 +0.05", "Zr16 -0.807 3.209 0.266 +2.66 +0.03", "O17 0.857 -1.283 -3.209 -1.28 -0.10", "O18 -1.935 -3.596 1.511 -1.35 +0.13"]}, "primitive_cell_Å": ["5.1534 0.0000 -0.0098", "0.0000 5.2249 0.0000", "-0.8617 0.0000 5.2606"], "supercell_matrix": [[-1, -2, -1], [1, -2, 1], [-2, 1, 1]], "nearest_image_Å": 12.5}, "run_times": ["r²SCAN relaxation in VASP, with core levels and a triplet's single point (145 atoms): 767 s on 16 vCPUs (Intel Xeon).", "r²SCAN relaxation of the perfect cell in VASP, with core levels and Bader charges (144 atoms): 405 s on 16 vCPUs (AMD EPYC).", "r²SCAN single point in VASP, and its Bader charges in critic2, 2 runs (144 to 145 atoms): 243 to 312 s each on 16 vCPUs (AMD EPYC, Intel Xeon).", "r²SCAN single points without a core hole and with each, in VASP, from a semilocal warm-up, 3 runs (144 to 145 atoms): 577 to 958 s each on 16 vCPUs (AMD EPYC).", "HSE06 single point without a core hole, in VASP, from a semilocal warm-up, 2 runs (144 to 145 atoms): 1,054 to 1,351 s each on 16 vCPUs (AMD EPYC, Intel Xeon).", "HSE06 single point with a core hole, in VASP, from a semilocal warm-up, 6 runs (144 to 145 atoms): 759 to 1,472 s each on 16 vCPUs (AMD EPYC, Intel Xeon).", "PBEsol single points without a core hole and with each, in VASP, from a semilocal warm-up, 3 runs (144 to 145 atoms): 239 to 767 s each on 16 vCPUs (AMD EPYC, Intel Xeon).", "PBEsol single point without a core hole, in VASP, from a semilocal warm-up (144 atoms): 140 s on 16 vCPUs (AMD EPYC)."]}